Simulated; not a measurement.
{"formula": "Pd4Ag3Au4", "space_group": "Immm", "property": "relaxed structure and formation energy", "method": {"name": "r²SCAN", "program": "dft", "known_error": "On alloys and other crystals with few anions or none in our tests, it missed measured formation enthalpies by 0.05 eV per atom and volumes by 1.5% on average. Its competing phases and elements may have used any of our builds. Put on one zero, their energies agreed within 0.13 meV per atom in nine of ten, but about one magnetic run in fifty ended in another state."}, "notes": ["A learned potential took the relaxation's first steps, and DFT finished it. No distortion of lower symmetry was looked for, except any that an order of spins or orbitals brings, so the crystal may be unstable against one.", "The values with spin–orbit coupling rest on a further run, with no atom moved. All the others leave it out.", "The hull is built from a list of measured and predicted phases of these elements, in the same method. Most of those were relaxed by a learned potential and then loosely by DFT, which in a few left the potential's cell as it was.", "In our tests the cohesive energies of 22 transition metals missed by 0.4 eV per atom on average, and a compound carries its elements' errors in proportion.", "The states at the Fermi level are averaged over about 0.1 eV.", "A label such as Pd1 counts that element's sites, in the structure's order.", "The formation energy is relative to fcc Pd (ferromagnetic in r²SCAN, unlike the real metal; the moments lower that metal by about 10 meV per Pd atom), fcc Ag and fcc Au.", "Our list of phases has no other structure of this formula, so none was compared."], "values": {"formation_energy_eV_per_atom": -0.079, "energy_above_hull_meV_per_atom": 40, "cohesive_energy_eV_per_atom": 3.6, "band_gap_eV": 0.0, "states_at_fermi_level_per_eV_per_atom": 0.36, "unenhanced_sommerfeld_coefficient_mJ_per_K2_per_mol_of_atoms": 0.84, "density_g_per_cm3": 13.95, "volume_Å3_per_atom": 16.63, "magnetic_order": "none", "formation_energy_with_spin_orbit_eV_per_atom": -0.08, "band_gap_with_spin_orbit_eV": 0.0, "states_at_fermi_level_with_spin_orbit_per_eV_per_atom": 0.37, "dimensions_of_bonding": 3, "is_polar": false, "nearest_neighbours_Å": {"Pd–Au": 2.79, "Ag–Au": 2.8, "Pd–Ag": 2.81, "Ag–Ag": 2.82}, "neighbours": {"Pd1": "4 Ag (2 at 2.81 and 2 at 2.85 Å), 2 Pd at 2.82 Å and 6 Au (2 at 2.85 and 4 at 2.89 Å) [anticuboctahedron]", "Pd2": "4 Au (2 at 2.79 and 2 at 2.85 Å), 6 Pd (2 at 2.82 and 4 at 2.85 Å) and 2 Ag at 2.85 Å [anticuboctahedron]", "Ag1": "4 Au at 2.80 Å, 4 Pd at 2.81 Å and 2 Ag at 2.82 Å", "Ag2": "2 Ag at 2.82 Å, 4 Pd at 2.85 Å and 6 Au (4 at 2.87 and 2 at 2.88 Å) [anticuboctahedron]", "Au1": "4 Ag (2 at 2.80 and 2 at 2.88 Å), 3 Au (2 at 2.82 and 1 at 3.04 Å) and 4 Pd at 2.89 Å", "Au2": "6 Pd (2 at 2.79 and 4 at 2.85 Å), 2 Au at 2.82 Å and 4 Ag at 2.87 Å [anticuboctahedron]"}, "lowest_mixture_of_other_formulas": [{"formula": "Pd3Ag3Au2", "space_group": "Pmmm", "share_of_atoms": 0.503, "formation_energy_eV_per_atom": -0.113, "structure_is_from": "Alexandria"}, {"formula": "Pd2AgAu3", "space_group": "Fddd", "share_of_atoms": 0.42, "formation_energy_eV_per_atom": -0.126, "structure_is_from": "Alexandria"}, {"formula": "Pd5Ag2Au4", "space_group": "P-1", "share_of_atoms": 0.077, "formation_energy_eV_per_atom": -0.114, "structure_is_from": "Alexandria"}], "energy_above_that_mixture_meV_per_atom": 40}, "structure": {"cell": {"a": 2.816, "b": 4.701, "c": 27.651}, "sites": [["Pd", "4i", 0, 0, 0.0879], ["Pd", "4i", 0, 0, 0.2644], ["Ag", "2b", 0, 0.5, 0.5], ["Ag", "4j", 0.5, 0, 0.3541], ["Au", "4i", 0, 0, 0.445], ["Au", "4j", 0.5, 0, 0.1773]], "relaxed_in": "r²SCAN", "before_relaxation": {"source": "a calculated one from the Alexandria database", "space_group": "Immm", "cell": {"a": 2.83, "b": 4.754, "c": 28.063}, "sites": [["Pd", "4i", 0, 0, 0.0881], ["Pd", "4i", 0, 0, 0.2645], ["Ag", "2b", 0, 0.5, 0.5], ["Ag", "4j", 0.5, 0, 0.3541], ["Au", "4i", 0, 0, 0.4451], ["Au", "4j", 0.5, 0, 0.1777]]}}, "notes_on_the_results": {"notes": ["No lower state came from starting with parallel or opposed spins."]}, "run_times": {"relaxation_and_ground_state": ["The learned potential PET-MAD, first guess at the structure, which DFT may not use (11 atoms): 18 s on 4 vCPUs (AMD EPYC).", "r²SCAN single point, 9 runs (11 atoms): from 23 s (240 k-points, light settings) to 53 s (480 k-points) on 4 vCPUs (Intel Xeon), summing to 5.3 min.", "r²SCAN single point, 4 runs (22 atoms, spin-polarised, light settings): from 23 s (150 k-points) to 43 s (162 k-points) on 16 vCPUs, summing to 1.9 min.", "r²SCAN relaxation, 2 runs (11 atoms): 11 s (240 k-points, 5 steps) and 33 s (480 k-points, 4 steps) on 16 vCPUs.", "r²SCAN single point with band energies (11 atoms, 240 k-points, bands at 206 k-points): 45 s on 16 vCPUs (Intel Xeon).", "r²SCAN single point with density of states (11 atoms, 120 k-points, 960-point k-mesh for the density of states): 20 s on 16 vCPUs (Intel Xeon).", "r²SCAN+SOC single point with density of states (11 atoms, 120 k-points, 960-point k-mesh for the density of states): 61 s on 16 vCPUs (Intel Xeon).", "Together these used 98 vCPU-minutes."]}}